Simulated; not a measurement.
{"formula": "Hf3CoN", "space_group": "Cmcm", "property": "Bader charges", "method": {"name": "r²SCAN, with Bader's analysis of the density", "program": "our DFT code", "known_error": "In our tests on over 100 crystals, our DFT code's and VASP's mean charges of an element differed by 0.01 e in the median, and by about 0.3 e at most, in perchlorates, where our DFT code's match a calculation with all the electrons."}, "notes": ["Sites are numbered by element in the order of the structure's list, and are given only where an element's atoms differ by 0.05 e or more.", "A Bader charge is not an oxidation state: in a salt it's usually smaller, and in an alloy it also counts how the atoms share the space.", "Our own script averages the atoms' charges, and gives any maximum of the density on a bond between two like atoms of a non-metal or metalloid to those atoms.", "Electrons between the atoms, as in an electride, count as an atom's unless the density has a maximum there.", "The values leave out spin–orbit coupling.", "The remaining notes are on the crystal's structure and ground state.", "r²SCAN can give a metal moments that are too large, or that the real one lacks, and can choose the wrong order."], "values": {"mean_charges_e": {"Hf": 1.36, "Co": -2.11, "N": -1.97}, "charges_of_unlike_sites_e": {"Hf1": 1.21, "Hf2": 1.43}, "mean_basin_volumes_Å3": {"Hf": 14.8, "Co": 21.1, "N": 12.0}}, "structure": {"cell": {"a": 3.237, "b": 11.065, "c": 8.641}, "sites": [["Hf", "4c", 0, 0.0636, 0.25], ["Hf", "8f", 0, 0.3665, 0.0637], ["Co", "4c", 0, 0.7473, 0.25], ["N", "4a", 0, 0, 0]], "relaxed_in": "r²SCAN", "starting_structure": "a calculated one, made by putting other elements into a structure from the Materials Project or the Crystallography Open Database and relaxing it with the learned potential PET-OMat"}, "ground_state": {"method": "r²SCAN", "program": "our DFT code", "energy_above_hull_meV_per_atom": 0, "magnetic_order": "ferromagnetic"}, "run_times": {"this_property": ["Our DFT code, r²SCAN single point with Bader charges (10 atoms, 600 k-points, spin-polarised): 79 s on 16 vCPUs (AMD EPYC)."]}}